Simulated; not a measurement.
{"step": "CH3NCH2* → CH3NCH* + H*", "face": "CoSi₂(111)", "about": "Part of a network of reactions for the thermal atomic layer deposition of CoSi2 on itself. The slab was cut from the crystal at rev-vdW-DF2's lattice (a = 5.349 Å), and is 10.7 Å thick, with its lowest 50% of atoms held and Si outermost. In rev-vdW-DF2 it had the lowest surface energy of 18 endings of 9 low-index faces that aren't polar, each in its smallest cell, at chemical potentials midway between those of the film's equilibria with its two neighbouring solids. In rev-vdW-DF2's tests of this slab with Cl, CO and an adatom, a finer k-mesh than the energies' moved an energy of adsorption by up to 0.02 eV (1.6%), a wider cell (where the site was the same) by 0.01 eV (1.2%), and more held layers by 0.09 eV (7.5%), where the percentages are of those energies' mean size.", "method": "Plane-wave PAW DFT in our DFT code. rev-vdW-DF2 made the structures and vibrations, from starts that learned potentials proposed, and r²SCAN+rVV10, optB88-vdW and RPBE are single points on those structures. optB88-vdW is close kin to rev-vdW-DF2, so their agreement shows little, and RPBE has no dispersion, so it binds large fragments too weakly. A star marks what is adsorbed. Each fragment is alone in its cell on a clean face, where a film that grows is crowded and rough. Energies are electronic, with no zero-point energy unless they say so. The slab is Co36Si72, with its lowest 54 atoms held, in a cell of 1.12 nm² by 27.5 Å, with a dipole correction. Its k-mesh is 2×2 shifted for structures and 3×3 shifted for energies, which are extrapolated from a Gaussian smearing of 0.2 eV. Each energy had a search for lower electronic states. rev-vdW-DF2's also tested for a magnet, and the other methods have spin only where it found one. Wavenumbers are with the slab held still, so by the reduced mass the stretch of a bond to one of its atoms is too low, by up to about half where that atom is much the lighter. Reactants and products are each at their lowest found, and apart, from runs that aren't among those timed here. Free molecules and solids were relaxed in rev-vdW-DF2 too, in cells and meshes of their own, and each method has one cutoff for them and the slab. Atoms count as bonded within 1.22 times the sum of their covalent radii plus 0.1 Å, and hollows of different stacking aren't told apart.", "search": "The learned potential PET-MAD began 18 scans and 40 guesses with the bonds half made, and refined the lowest, which it also tried at 24 other places. Another learned potential climbed from 32 copies of the lowest tops. DFT tried 3 of the lowest paths, and a lower one may exist. Moves between sites and conformers are taken to be faster than the step. One calculator jumped between all these structures, which is the likely cause of any warning on its trajectory's energy.", "known_errors": ["Against 15 barriers of small molecules on Ru, Rh, Ir and NiAl, derived from measurements (three are those of functionals that match molecular beams, one of them RPBE), the mean absolute error was 0.41 eV (46% of the mean size) in rev-vdW-DF2, 0.50 (55%) in r²SCAN+rVV10, 0.35 (39%) in optB88-vdW and 0.16 (18%) in RPBE. On average rev-vdW-DF2 put the 7 from the gas 0.56 eV (77%) too low, the 5 splittings on the surface 0.29 eV (31%) too low and the 3 recombinations 0.28 eV (22%) too high. In rev-vdW-DF2, 29 differences between them of over 0.2 eV (0.87 on average) were 58% off, and 86% had the right sign. So rev-vdW-DF2 missed our pass mark (0.2 eV and 25%, with differences under 50% off and 85% right in sign). RPBE met it. Trends between faces are barely tested. No measured case had a halogen, a precursor or a large ligand, or was on Mo or a silicide.", "A random 162 steps were searched again on PET-MAD alone, about three times as hard and from another seed. In rev-vdW-DF2 its top was over 0.1 eV lower (about 14% of a typical barrier) in 24, and that much higher in 11. Only 10 of the lower ones were converged saddles that lead to the products, and those were at most 0.5 eV lower.", "As a test of the program alone, VASP made r²SCAN+rVV10 single points on the same structures for 1099 steps of smaller fragments without spin. Its barriers differed from our DFT code's by a mean 0.004 eV (0.6% of their mean size), and by at most 0.03."], "outcome": "The top is a saddle that was converged on DFT's forces, with a negative curvature along its mode. DFT relaxations from its two sides gave the structures before and after it. Those could stop at 0.05 eV/Å, so either may be a shelf and no true minimum.", "top_above_the_reactants_eV": {"rev-vdW-DF2": 0.78, "r²SCAN+rVV10": 0.76, "optB88-vdW": 0.84, "RPBE": 0.65, "range": "0.19 eV, 25% of their mean size (0.08 eV without RPBE)"}, "top_above_the_free_molecule_eV": {"rev-vdW-DF2": -0.72, "r²SCAN+rVV10": -1.01, "optB88-vdW": -0.63, "RPBE": 0.11, "range": "1.12 eV, 181% of their mean size (0.38 eV without RPBE)", "signs": "differ, but only by RPBE's"}, "reaction_energy_eV": {"rev-vdW-DF2": -0.07, "r²SCAN+rVV10": -0.18, "optB88-vdW": 0.0, "RPBE": -0.24, "range": "0.24 eV, 196% of their mean size (0.18 eV without RPBE)", "signs": "too near zero to tell"}, "rates": {"about": "By transition-state theory, at kT/h over the highest in free energy of the top and the two sides, with no tunnelling, diffusion or count of equivalent paths. Where two fragments meet, a constant is per site, and is to be multiplied by both coverages. The adsorbate's atoms vibrate harmonically on a rigid slab, with imaginary modes and those under 50 cm⁻¹ raised to that, which understates the entropy of what is loosely bound.", "°C": [200, 300, 400], "forward": {"rev-vdW-DF2_zero_point_change_to_the_top_eV": -0.16, "rev-vdW-DF2_prefactor_over_the_top_at_300_°C_per_s": "5.1e+13", "log10_rate_constant_per_s": {"rev-vdW-DF2": [7.0, 8.3, 9.2], "r²SCAN+rVV10": [7.2, 8.5, 9.3], "optB88-vdW": [6.4, 7.8, 8.7], "RPBE": [8.4, 9.4, 10.1], "range": [2.0, 1.6, 1.4], "range_without_RPBE": [0.8, 0.7, 0.6]}}, "backward": {"rev-vdW-DF2_zero_point_change_to_the_top_eV": -0.03, "rev-vdW-DF2_prefactor_over_the_top_at_300_°C_per_s": "9.0e+12", "log10_rate_constant_per_s": {"rev-vdW-DF2": [4.2, 5.8, 6.9], "r²SCAN+rVV10": [3.2, 5.0, 6.2], "optB88-vdW": [4.3, 5.9, 7.0], "RPBE": [3.8, 5.4, 6.6], "range": [1.1, 0.9, 0.8], "range_without_RPBE": [1.1, 0.9, 0.8]}}, "from_the_gas": {"about": "Of an ideal gas that is trapped at every collision, and then either leaves or takes this step, on 15 sites a nm².", "collisions_per_site_and_s_at_10_Pa": [12000.0, 11000.0, 10000.0], "log10_chance_per_collision": {"rev-vdW-DF2": [0.0, 0.0, 0.0], "r²SCAN+rVV10": [0.0, 0.0, 0.0], "optB88-vdW": [0.0, 0.0, 0.0], "RPBE": [-5.0, -4.8, -4.6], "range": [5.0, 4.8, 4.6], "range_without_RPBE": [0.0, 0.0, 0.0]}}}, "in_rev-vdW-DF2": {"apart": {"CH3NCH2*": "C to 1 Si; N to 1 Co and 1 Si", "CH3NCH*": "C to 1 Co; N to 1 Si", "H*": "H to 1 Co and 1 Si"}, "along_the_path": {"before": {"eV_against_the_top_on_the_structures_mesh": -0.33, "parting_C1–H3_Å": 1.12, "bonded": "C to 1 Co; N to 1 Si"}, "top": {"eV_against_the_top_on_the_structures_mesh": 0.0, "parting_C1–H3_Å": 1.49, "bonded": "C to 1 Co and 1 Si; H to 1 Si; N to 1 Si"}, "after": {"eV_against_the_top_on_the_structures_mesh": -0.6, "parting_C1–H3_Å": 2.67, "bonded": "C to 1 Co and 1 Si; H to 1 Si; N to 1 Si"}}, "at_the_top": {"bonds_to_the_slab_Å": {"C1–Co(s)": [1.98], "C1–Si(s)": [2.4], "H3–Si(s)": [1.65], "N4–Si(s)": [1.79]}, "own_bonds_Å": {"C1–H2": 1.11, "C1–N4": 1.37, "N4–C5": 1.45, "C5–H6": 1.1, "C5–H7": 1.1, "C5–H8": 1.1}, "bader_charge_e": -1.1, "bader_charges_e": {"C1": 0.21, "H2": 0.05, "H3": -0.35, "N4": -1.4, "C5": 0.34, "H6": 0.02, "H7": 0.02, "H8": 0.03}, "work_function_eV": {"clean": 5.15, "with_it": 4.43}, "d_band_centre_of_the_bonded_atoms_when_clean_eV": -1.26, "largest_move_of_a_slab_atom_Å": 0.11, "wavenumbers_cm-1": "871i 76 87 157 199 272 346 431 620 779 969 1064 1081 1140 1238 1276 1401 1426 1442 1548 2906 2922 2975 3023", "structure_Å": "C1 0.00 0.00 1.31; H2 -0.39 -0.68 2.09; H3 1.36 -0.57 1.53; N4 0.00 1.33 1.62; C5 0.14 1.85 2.97; H6 -0.59 1.38 3.64; H7 1.16 1.65 3.36; H8 -0.03 2.93 2.96; Co(s) -0.30 -0.15 -0.64; Si(s) 1.66 -1.16 0.03; Si(s) -0.24 2.12 0.03"}}, "notes": ["No barrier was sought between the gas and its adsorbed state."], "run_times": ["a search for a fragment's poses with the learned potential PET-MAD (116 atoms): 815 s on 16 vCPUs (AMD EPYC).", "a search for a step's saddles with the learned potential PET-MAD (116 atoms): 1,083 s on 16 vCPUs (AMD EPYC).", "rev-vdW-DF2 search for a saddle and its ends in our DFT code, with the learned potential PET-MAD choosing the steps, 2 runs (116 atoms): 541 to 1,013 s each on 16 vCPUs (AMD EPYC).", "rev-vdW-DF2 relaxation of a slab in our DFT code (108 atoms): 32 s on 16 vCPUs (AMD EPYC).", "rev-vdW-DF2 single point on a slab in our DFT code, with a search for lower electronic states, 3 runs (108 to 116 atoms): 19 to 496 s each on 16 vCPUs (AMD EPYC).", "r²SCAN+rVV10 single point on a slab in our DFT code, with a search for lower electronic states, 2 runs (108 to 116 atoms): 115 to 265 s each on 16 vCPUs (AMD EPYC).", "optB88-vdW single point on a slab in our DFT code, with a search for lower electronic states, 2 runs (108 to 116 atoms): 45 to 81 s each on 16 vCPUs (AMD EPYC).", "RPBE single point on a slab in our DFT code, with a search for lower electronic states, 2 runs (108 to 116 atoms): 34 to 59 s each on 16 vCPUs (AMD EPYC).", "searches for saddles and their ends with a learned potential, and not DFT (116 atoms): 7 s on one shared H100.", "rev-vdW-DF2 force constants of an adsorbate by finite differences in our DFT code, 2 runs (116 atoms): 511 to 599 s each on 16 vCPUs (AMD EPYC)."]}